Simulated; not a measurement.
{"case": "Mg in place of Ge or Si at the interface of Si₀.₇₅Ge₀.₂₅ on Si(001)", "method": "The results below are calculated by density functional theory, and not measured. Each follows the name of its functional. The learned potential PET-MAD relaxed 172 starting structures. From its lowest and displacements of the best, r²SCAN in our DFT code (PAW, 500 eV, Gaussian smearing of 0.1 eV) relaxed 32 to 0.02 eV/Å on a shifted 3×3 k-mesh, and gave the listed sites' values on 7×7. The cell keeps the clean superlattice's size. HSE06, also in our DFT code, ran on the whole cell at r²SCAN's structures. Its value is its difference from r²SCAN on 3×3, added to r²SCAN's. Taking that on 2×2 instead moves the energies and shifts that are given by up to 0.05 eV. For 1 of HSE06's sites our DFT code warned that a state with a gap or unpaired electrons might lie lower, which wasn't pursued. Band edges are the bulk crystal's in the same functional, placed in the cell by the potential at its atoms. For the lower density, only each region's lowest site, and any undistorted rival of a distorted one, were relaxed again by r²SCAN in a wider cell, with spin where they had it and values on 4×4. The meshes leave a change of under about 0.03 eV between the densities unresolved. A site has spin only where a moment is given. Nothing has spin–orbit coupling.", "check_against_measurements": "Eight partition energies, of B, P and As between Si or Ge and SiGe and of Be and Zn at junctions on GaAs and InP, were compared with values worked out from measured concentrations, after scaling to the measured alloy where that differed. r²SCAN had the preferred side right in all eight and missed them by 0.05 eV (root mean square), and HSE06 by 0.07 eV, against 0.12 eV for guessing no preference. Arsenic was tested only against Ge, and the values on Si are means over two ordered alloys, of which that with 25% Ge gave P no preference. No measurement tested the segregation energies to the interface itself, the shifts, the offsets, any interstitial, any other dopant or host, or any other sort of junction.", "numerical_checks": "In 13 cases at such junctions, r²SCAN single points in VASP came within 0.02 eV of our DFT code's for one segregation energy each and any shift, and a finer k-mesh moved those by up to 0.02 eV. A longer search found no lower site for that energy. In eight more, with Li, Na, Cu, Br, Tl, Pb, Sc and Cd, r²SCAN in VASP came within 0.03 eV.", "limits": "This is one ordered interface at 0 K, with one dopant atom in each cell. It has no steps, dislocations, vacancies, clusters or second phases, which can dominate a real sample, and nothing tests whether so much of the dopant would dissolve.", "interface": "Calculated figures here are r²SCAN's, unless another method is named. The cell is a coherent (001) superlattice of 27 Å of Si and 28 Å of Si₀.₇₅Ge₀.₂₅, in the diamond structure, at r²SCAN's lattice constant of Si (a = 5.444 Å). The Si₀.₇₅Ge₀.₂₅ is compressed by 0.9% in the plane. The Si₀.₇₅Ge₀.₂₅ is an ordered stand-in for the random alloy, in which every atom has one Ge and three Si neighbours. Its planes come in pairs, alternately of pure Si and half Ge, and it ends at both faces in one plane of pure Si. The atoms and the period were relaxed in r²SCAN from the ideal lattice's sites. No intermixed or stepped interface was tried, and there are no dislocations.", "definitions": "The segregation energy is that of the cell with Mg on the lowest site found at the interface, less that with it on the lowest found in one side's interior, both in place of Ge or Si. It is negative where the dopant prefers the interface, which reaches from about 3.6 Å under the boundary to 2.8 Å over it. The boundary is the height at which Si, below, meets Si₀.₇₅Ge₀.₂₅. The energies in sites count from that lowest site at the interface. Every cell is neutral and has one dopant, so in an interior too the dopants form a sheet. Its carriers can pass to the other side, 1 to 2 nm away, so that reference isn't a bulk crystal's at a set Fermi level. The shift is the rise that the dopant gives to the bands of Si₀.₇₅Ge₀.₂₅ against those of Si, from the electrostatic potential at each side's deep atoms, followed along its slope to the boundary. Only one of the cell's two interfaces is doped. An offset is the edge of Si₀.₇₅Ge₀.₂₅ less that of Si. Mg was also tried as an interstitial, with DFT only where the potential put that near the lowest. Sites that replace different atoms are compared at the chemical potentials that the crystals Si and Si₃Ge set.", "warnings": ["The alloy is one ordered arrangement. In r²SCAN two such alloys on Si departed from a steady trend with Ge by about 0.1 eV in the conduction offset and 0.06 eV in donors' energies, so smaller values needn't have a random alloy's sign."], "dopant_density_in_1e14_per_cm2": 1.69, "segregation_energy_eV": {"from the interior of Si": {"r2SCAN": -0.25, "HSE06": -0.3}, "from the interior of Si₀.₇₅Ge₀.₂₅": {"r2SCAN": 0.06, "HSE06": 0.05}}, "band_offset_shift_eV": {"r2SCAN": null, "HSE06": null}, "lowest_site_at_the_interface": {"relaxed_in": "r2SCAN", "place": "the second atomic layer of Si₀.₇₅Ge₀.₂₅", "sort": "in place of Si", "height_over_the_boundary_A": 2.1, "neighbours": "3 Si at 2.55 to 2.61 Å and 1 Ge at 2.62 Å", "replaces_atom": 87}, "partition_energy_eV": {"inside Si₀.₇₅Ge₀.₂₅ less inside Si": {"r2SCAN": -0.31, "HSE06": -0.34}}, "band_offsets_eV": {"r2SCAN": {"clean": {"valence": 0.17, "conduction": -0.06}}, "HSE06": {"clean": {"valence": 0.2, "conduction": -0.05}}}, "at_a_lower_density_in_r2SCAN": {"dopant_density_in_1e14_per_cm2": 0.84, "segregation_energy_eV": {"from the interior of Si": -0.26, "from the interior of Si₀.₇₅Ge₀.₂₅": 0.06}, "band_offset_shift_eV": null, "neighbours_at_the_interface": "3 Si at 2.54 to 2.55 Å and 1 Ge at 2.55 Å"}, "sites": [{"relaxed_in": "r2SCAN", "place": "the interior of Si", "sort": "in place of Si", "height_over_the_boundary_A": -14.3, "neighbours": "4 Si at 2.58 to 2.60 Å", "replaces_atom": 37, "counts_as_the_interface": false, "energy_eV": {"r2SCAN": 0.25, "HSE06": 0.3}}, {"relaxed_in": "r2SCAN", "place": "the sixth atomic layer of Si", "sort": "in place of Si", "height_over_the_boundary_A": -7.5, "neighbours": "4 Si at 2.58 to 2.59 Å", "replaces_atom": 57, "counts_as_the_interface": false, "energy_eV": {"r2SCAN": 0.26}}, {"relaxed_in": "r2SCAN", "place": "the third atomic layer of Si", "sort": "in place of Si", "height_over_the_boundary_A": -3.3, "neighbours": "4 Si at 2.56 to 2.64 Å", "replaces_atom": 71, "counts_as_the_interface": true, "energy_eV": {"r2SCAN": 0.23}, "band_offset_shift_eV": {"r2SCAN": null}}, {"relaxed_in": "r2SCAN", "place": "the second atomic layer of Si", "sort": "in place of Si", "height_over_the_boundary_A": -1.9, "neighbours": "4 Si at 2.56 to 2.64 Å", "replaces_atom": 75, "counts_as_the_interface": true, "energy_eV": {"r2SCAN": 0.21}, "band_offset_shift_eV": {"r2SCAN": null}}, {"relaxed_in": "r2SCAN", "place": "the first atomic layer of Si", "sort": "in place of Si", "height_over_the_boundary_A": -0.6, "neighbours": "4 Si at 2.56 to 2.62 Å", "replaces_atom": 77, "counts_as_the_interface": true, "energy_eV": {"r2SCAN": 0.25}, "band_offset_shift_eV": {"r2SCAN": null}}, {"relaxed_in": "r2SCAN", "place": "the first atomic layer of Si₀.₇₅Ge₀.₂₅", "sort": "in place of Si", "height_over_the_boundary_A": 0.7, "neighbours": "3 Si at 2.55 to 2.61 Å and 1 Ge at 2.63 Å", "replaces_atom": 81, "counts_as_the_interface": true, "energy_eV": {"r2SCAN": 0.07}, "band_offset_shift_eV": {"r2SCAN": null}}, {"relaxed_in": "r2SCAN", "place": "the second atomic layer of Si₀.₇₅Ge₀.₂₅", "sort": "in place of Ge", "height_over_the_boundary_A": 2.1, "neighbours": "3 Si at 2.55 to 2.62 Å and 1 Ge at 2.63 Å", "replaces_atom": 85, "counts_as_the_interface": true, "energy_eV": {"r2SCAN": 0.07, "HSE06": 0.1}, "band_offset_shift_eV": {"r2SCAN": null, "HSE06": null}}, {"relaxed_in": "r2SCAN", "place": "the second atomic layer of Si₀.₇₅Ge₀.₂₅", "sort": "in place of Si", "height_over_the_boundary_A": 2.1, "neighbours": "3 Si at 2.55 to 2.61 Å and 1 Ge at 2.62 Å", "replaces_atom": 87, "counts_as_the_interface": true, "energy_eV": {"r2SCAN": 0.0, "HSE06": 0.0}, "band_offset_shift_eV": {"r2SCAN": null, "HSE06": null}}, {"relaxed_in": "r2SCAN", "place": "the interior of Si₀.₇₅Ge₀.₂₅", "sort": "in place of Si", "height_over_the_boundary_A": 11.7, "neighbours": "3 Si at 2.57 to 2.58 Å and 1 Ge at 2.58 Å", "replaces_atom": 113, "counts_as_the_interface": false, "energy_eV": {"r2SCAN": 0.04}}, {"relaxed_in": "r2SCAN", "place": "the interior of Si₀.₇₅Ge₀.₂₅", "sort": "in place of Si", "height_over_the_boundary_A": 13.1, "neighbours": "3 Si at 2.56 to 2.60 Å and 1 Ge at 2.61 Å", "replaces_atom": 119, "counts_as_the_interface": false, "energy_eV": {"r2SCAN": -0.06, "HSE06": -0.05}}], "change_in_an_electrons_potential_energy": {"about": "In r²SCAN, with the dopant on that lowest site: the median over the other atoms in slices of 4 Å, against the deep atoms of Si.", "height_over_the_boundary_A": [-26, -22, -18, -14, -10, -6, -2, 2, 6, 10, 15, 18, 21, 26], "eV": [-0.02, -0.01, -0.01, 0.0, 0.0, 0.02, 0.02, -0.07, -0.04, -0.03, -0.03, -0.03, -0.03, -0.02]}, "why_null": ["For r²SCAN's shift, HSE06's shift, the lower density's shift and a shift in sites: the doped cell has a partly filled band or bent bands, so that the shift depends on where it's read."], "structures": {"about": "Cartesian positions in Å, both relaxed in r²SCAN. The doped one has the lowest site at the interface, and began from PET-MAD's relaxed structure. Atoms count from 1.", "cell": [[7.6995, 0.0, 0.0], [0.0, 7.6995, 0.0], [0.0, 0.0, 54.8742]], "boundary_z": 27.24, "clean": ["Si 3.846 1.933 0.700", "Si -0.004 5.783 0.701", "Si 3.846 5.768 0.700", "Si -0.004 1.918 0.701", "Si 0.004 0.001 2.069", "Si 3.854 3.850 2.068", "Si 3.840 0.001 2.056", "Si -0.010 3.850 2.056", "Si 1.925 0.001 3.429", "Si 5.775 3.850 3.429", "Si 5.769 0.001 3.417", "Si 1.920 3.850 3.417", "Si 1.923 1.928 4.784", "Si 5.772 5.778 4.784", "Si 1.923 5.772 4.784", "Si 5.773 1.923 4.784", "Si 3.848 1.926 6.145", "Si -0.002 5.776 6.145", "Si 3.848 5.774 6.145", "Si -0.002 1.924 6.145", "Si -0.001 0.000 7.507", "Si 3.849 3.850 7.507", "Si 3.847 0.000 7.505", "Si -0.003 3.850 7.505", "Si 1.924 0.000 8.868", "Si 5.773 3.850 8.868", "Si 5.773 0.000 8.866", "Si 1.923 3.850 8.866", "Si 1.923 1.925 10.228", "Si 5.774 5.775 10.228", "Si 1.924 5.774 10.228", "Si 5.773 1.925 10.228", "Si 3.849 1.925 11.589", "Si -0.001 5.775 11.589", "Si 3.849 5.774 11.589", "Si -0.001 1.925 11.589", "Si -0.001 0.000 12.950", "Si 3.849 3.850 12.950", "Si 3.849 0.000 12.950", "Si -0.001 3.850 12.950", "Si 1.924 0.000 14.311", "Si 5.774 3.850 14.311", "Si 5.774 0.000 14.311", "Si 1.924 3.850 14.311", "Si 1.925 1.925 15.672", "Si 5.774 5.775 15.672", "Si 1.924 5.775 15.672", "Si 5.774 1.925 15.671", "Si 3.850 1.925 17.033", "Si 0.000 5.774 17.033", "Si 3.849 5.775 17.033", "Si 0.000 1.926 17.032", "Si 0.000 0.000 18.393", "Si 3.849 3.850 18.392", "Si 3.850 0.000 18.395", "Si 0.001 3.850 18.394", "Si 1.924 0.001 19.754", "Si 5.774 3.850 19.753", "Si 5.776 0.000 19.755", "Si 1.926 3.850 19.755", "Si 1.926 1.924 21.116", "Si 5.776 5.774 21.115", "Si 1.926 5.776 21.115", "Si 5.775 1.927 21.115", "Si 3.851 1.923 22.476", "Si 0.001 5.772 22.476", "Si 3.851 5.778 22.476", "Si 0.001 1.928 22.476", "Si -0.001 0.001 23.831", "Si 3.849 3.851 23.831", "Si 3.854 0.001 23.844", "Si 0.005 3.851 23.844", "Si 1.919 0.001 25.192", "Si 5.769 3.850 25.192", "Si 5.784 0.001 25.205", "Si 1.934 3.850 25.205", "Si 1.928 1.918 26.560", "Si 5.777 5.768 26.560", "Si 1.928 5.782 26.560", "Si 5.777 1.933 26.560", "Si 3.853 1.898 27.918", "Si 0.003 5.748 27.918", "Si 3.853 5.802 27.918", "Si 0.003 1.952 27.918", "Ge -0.027 0.001 29.292", "Ge 3.822 3.850 29.292", "Si 3.879 0.001 29.307", "Si 0.029 3.850 29.307", "Ge 1.944 0.000 30.704", "Ge 5.794 3.849 30.704", "Si 5.760 0.000 30.717", "Si 1.910 3.850 30.717", "Si 1.927 1.941 32.093", "Si 5.776 5.791 32.093", "Si 1.927 5.758 32.093", "Si 5.776 1.908 32.093", "Si 3.851 1.904 33.449", "Si 0.002 5.754 33.448", "Si 3.851 5.795 33.448", "Si 0.002 1.945 33.448", "Ge -0.022 0.000 34.829", "Ge 3.828 3.850 34.829", "Si 3.871 0.000 34.832", "Si 0.022 3.849 34.832", "Ge 1.947 -0.001 36.241", "Ge 5.796 3.849 36.241", "Si 5.756 -0.001 36.242", "Si 1.907 3.849 36.242", "Si 1.925 1.943 37.624", "Si 5.775 5.793 37.624", "Si 1.925 5.755 37.624", "Si 5.775 1.905 37.624", "Si 3.850 1.905 38.979", "Si 0.000 5.754 38.980", "Si 3.850 5.794 38.980", "Si 0.000 1.944 38.980", "Ge -0.022 0.000 40.361", "Ge 3.828 3.849 40.361", "Si 3.869 0.000 40.362", "Si 0.018 3.849 40.363", "Ge 1.946 0.000 41.774", "Ge 5.795 3.850 41.773", "Si 5.754 -0.001 41.772", "Si 1.904 3.850 41.772", "Si 1.923 1.944 43.155", "Si 5.773 5.794 43.155", "Si 1.923 5.755 43.155", "Si 5.773 1.905 43.155", "Si 3.848 1.905 44.511", "Si -0.002 5.756 44.510", "Si 3.848 5.793 44.510", "Si -0.002 1.943 44.511", "Ge -0.023 -0.001 45.893", "Ge 3.827 3.850 45.893", "Si 3.866 -0.001 45.892", "Si 0.017 3.850 45.892", "Ge 1.945 0.000 47.306", "Ge 5.795 3.850 47.306", "Si 5.752 0.000 47.302", "Si 1.901 3.849 47.302", "Si 1.922 1.945 48.687", "Si 5.772 5.795 48.686", "Si 1.922 5.754 48.686", "Si 5.772 1.904 48.686", "Si 3.847 1.909 50.042", "Si -0.003 5.758 50.042", "Si 3.847 5.791 50.042", "Si -0.003 1.941 50.041", "Ge -0.020 0.000 51.430", "Ge 3.830 3.850 51.430", "Si 3.864 0.000 51.417", "Si 0.014 3.850 51.418", "Ge 1.952 0.001 52.843", "Ge 5.801 3.850 52.842", "Si 5.745 0.000 52.828", "Si 1.895 3.850 52.828", "Si 1.921 1.952 54.216", "Si 5.771 5.802 54.217", "Si 1.921 5.748 54.217", "Si 5.771 1.899 54.217"], "doped": ["Si 3.880 1.930 0.635", "Si 0.030 5.780 0.635", "Si 3.880 5.765 0.635", "Si 0.030 1.916 0.635", "Si 0.038 -0.002 1.998", "Si 3.887 3.848 1.998", "Si 3.873 -0.002 1.984", "Si 0.023 3.848 1.985", "Si 1.958 -0.002 3.353", "Si 5.808 3.848 3.353", "Si 5.802 -0.002 3.340", "Si 1.952 3.848 3.340", "Si 1.955 1.926 4.703", "Si 5.804 5.776 4.703", "Si 1.955 5.770 4.703", "Si 5.804 1.920 4.703", "Si 3.879 1.924 6.058", "Si 0.030 5.774 6.059", "Si 3.879 5.771 6.058", "Si 0.030 1.922 6.059", "Si 0.030 -0.002 7.415", "Si 3.880 3.848 7.415", "Si 3.878 -0.002 7.412", "Si 0.028 3.848 7.414", "Si 1.955 -0.002 8.770", "Si 5.804 3.848 8.771", "Si 5.803 -0.002 8.768", "Si 1.954 3.848 8.769", "Si 1.954 1.923 10.126", "Si 5.803 5.774 10.126", "Si 1.954 5.773 10.126", "Si 5.803 1.922 10.126", "Si 3.878 1.922 11.483", "Si 0.028 5.774 11.481", "Si 3.878 5.773 11.483", "Si 0.028 1.922 11.481", "Si 0.028 -0.002 12.838", "Si 3.878 3.848 12.838", "Si 3.877 -0.002 12.840", "Si 0.028 3.848 12.834", "Si 1.951 -0.002 14.195", "Si 5.804 3.848 14.191", "Si 5.803 -0.002 14.195", "Si 1.951 3.848 14.191", "Si 1.950 1.925 15.549", "Si 5.804 5.770 15.549", "Si 1.950 5.770 15.549", "Si 5.804 1.925 15.549", "Si 3.877 1.927 16.900", "Si 0.027 5.770 16.909", "Si 3.877 5.768 16.900", "Si 0.027 1.925 16.909", "Si 0.026 -0.002 18.262", "Si 3.876 3.847 18.263", "Si 3.877 -0.002 18.245", "Si 0.027 3.847 18.271", "Si 1.960 -0.003 19.606", "Si 5.797 3.847 19.624", "Si 5.792 -0.003 19.607", "Si 1.956 3.847 19.626", "Si 1.960 1.912 20.972", "Si 5.792 5.781 20.971", "Si 1.960 5.783 20.972", "Si 5.792 1.914 20.971", "Si 3.876 1.915 22.345", "Si 0.026 5.791 22.308", "Si 3.876 5.780 22.345", "Si 0.026 1.903 22.308", "Si 0.023 -0.003 23.697", "Si 3.872 3.847 23.695", "Si 3.879 -0.003 23.724", "Si 0.027 3.847 23.615", "Si 1.939 -0.002 25.070", "Si 5.840 3.847 24.992", "Si 5.814 -0.003 25.084", "Si 1.908 3.847 25.003", "Si 1.931 1.953 26.400", "Si 5.816 5.727 26.401", "Si 1.931 5.741 26.399", "Si 5.815 1.967 26.402", "Si 3.872 1.998 27.685", "Si 0.025 5.722 27.802", "Si 3.872 5.696 27.682", "Si 0.025 1.974 27.802", "Ge -0.004 -0.001 29.156", "Ge 3.851 3.848 29.211", "Mg 3.954 -0.004 29.266", "Si 0.060 3.848 29.229", "Ge 1.829 0.000 30.807", "Ge 5.831 3.849 30.636", "Si 6.006 -0.001 30.880", "Si 1.938 3.849 30.652", "Si 1.925 1.977 32.095", "Si 5.866 5.740 32.113", "Si 1.926 5.722 32.095", "Si 5.865 1.958 32.112", "Si 3.891 1.908 33.419", "Si 0.051 5.692 33.516", "Si 3.892 5.791 33.419", "Si 0.050 2.007 33.516", "Ge 0.021 0.000 34.812", "Ge 3.868 3.850 34.814", "Si 3.912 0.000 34.802", "Si 0.071 3.849 34.942", "Ge 1.992 0.000 36.226", "Ge 5.808 3.850 36.271", "Si 5.794 0.000 36.225", "Si 1.982 3.850 36.281", "Si 1.981 1.930 37.629", "Si 5.806 5.805 37.624", "Si 1.981 5.769 37.629", "Si 5.806 1.894 37.625", "Si 3.894 1.892 38.989", "Si 0.042 5.759 38.965", "Si 3.894 5.807 38.989", "Si 0.042 1.940 38.965", "Ge 0.019 -0.001 40.349", "Ge 3.870 3.849 40.349", "Si 3.912 -0.001 40.376", "Si 0.060 3.849 40.342", "Ge 1.981 -0.001 41.765", "Ge 5.839 3.849 41.754", "Si 5.802 -0.001 41.766", "Si 1.944 3.849 41.752", "Si 1.961 1.947 43.136", "Si 5.817 5.790 43.137", "Si 1.961 5.751 43.136", "Si 5.817 1.908 43.137", "Si 3.888 1.906 44.484", "Si 0.039 5.752 44.490", "Si 3.888 5.791 44.484", "Si 0.039 1.945 44.490", "Ge 0.017 -0.001 45.864", "Ge 3.866 3.849 45.864", "Si 3.906 -0.001 45.860", "Si 0.056 3.849 45.868", "Ge 1.985 -0.001 47.270", "Ge 5.833 3.848 47.273", "Si 5.790 -0.001 47.266", "Si 1.942 3.848 47.270", "Si 1.960 1.943 48.647", "Si 5.809 5.794 48.646", "Si 1.960 5.753 48.647", "Si 5.809 1.902 48.646", "Si 3.884 1.907 49.998", "Si 0.034 5.757 49.996", "Si 3.884 5.789 49.998", "Si 0.034 1.939 49.996", "Ge 0.016 -0.002 51.381", "Ge 3.866 3.848 51.381", "Si 3.899 -0.002 51.368", "Si 0.049 3.848 51.367", "Ge 1.987 -0.002 52.788", "Ge 5.837 3.848 52.787", "Si 5.781 -0.002 52.773", "Si 1.931 3.848 52.772", "Si 1.955 1.950 54.156", "Si 5.805 5.799 54.156", "Si 1.955 5.746 54.156", "Si 5.805 1.896 54.156"]}, "run_times": ["r²SCAN relaxation in our DFT code, 47 runs (160 to 320 atoms): 84 to 714 s each on 16 vCPUs (AMD EPYC, Intel Xeon).", "search of the dopant's sites with the learned potential PET-MAD (160 atoms): 562 s on 16 vCPUs (AMD EPYC).", "r²SCAN single point in our DFT code, 32 runs (2 to 160 atoms): 4 to 403 s each on 16 vCPUs (AMD EPYC, Intel Xeon).", "run in our DFT code that needed a larger machine, 10 runs (160 atoms): 388 to 610 s each on 32 vCPUs (AMD EPYC, Intel Xeon).", "r²SCAN single point in our DFT code, 11 runs (160 to 320 atoms): 322 to 793 s each on 60 vCPUs (AMD EPYC, Intel Xeon).", "r²SCAN single point in our DFT code (160 atoms): 1,460 s on 16 vCPUs (AMD EPYC).", "run in our DFT code that needed a larger machine (160 atoms): 154 s on 16 vCPUs (AMD EPYC).", "HSE06 single point in our DFT code (160 atoms): 221 s on 60 vCPUs (Intel Xeon).", "HSE06 single point in our DFT code, 4 runs (160 atoms): 135 to 177 s each on 32 vCPUs (AMD EPYC).", "HSE06 single point in our DFT code, 7 runs (2 to 160 atoms): 7 to 148 s each on 16 vCPUs (AMD EPYC).", "r²SCAN single point in our DFT code, 3 runs (320 atoms): 297 to 377 s each on 32 vCPUs (AMD EPYC).", "r²SCAN band edges of a bulk crystal in our DFT code, 4 runs (2 to 8 atoms): 4 to 18 s each on 16 vCPUs (AMD EPYC).", "HSE06 band edges of a bulk crystal in our DFT code, 2 runs (2 to 8 atoms): 6 to 17 s each on 16 vCPUs (AMD EPYC)."]}